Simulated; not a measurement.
{"formula": "Ba2BiSbO6", "space_group": "C2/m", "property": "point defect", "of": {"defect": "Sn on Bi's site"}, "method": {"name": "DD-RSH-CAM supercell at one k-point, with the atoms held where r²SCAN left them after a search in PBEsol, and corrected for its size", "program": "Our DFT code for the hybrid's energies, with VASP 6.6.1 for the search and the defect's orbitals, our DFT code for the band gap and the permittivities, and pydefect 0.10.1 for the correction", "known_error": "Seventeen donors' levels were 0.19 eV from measured ones on average, but the six deeper than 0.1 eV were 0.4 off and the worst 1.7. Those checks against measurement, and any on this hybrid's levels in the notes, took its energies from VASP, and weren't repeated with our DFT code's, which are used here."}, "notes": ["Charges from +1 to −1 were calculated, in a supercell of 60 atoms whose images lie 10.5 Å apart. There, at one mean-value k-point, away from Γ, VASP relaxed nine defect structures with PBEsol, and then, with r²SCAN, the best at each charge that the defect held. A relaxation stops, often at its first step in the second functional, once it is predicted to gain under 4 meV more in the first or 8 meV in the second, and that gain is counted. One that runs out of steps may have up to 50 meV left. The size correction (after Kumagai and Oba) uses a static permittivity of 28 to 32 by axis.", "Only the nearest neighbours are listed, so longer bonds may be left out.", "In our tests on nine oxides of Zn, Cd or main-group metals, DD-RSH-CAM's gap was always wider than the measured one, by 0.7 eV on average. So this gap may be too wide, and levels may lie nearer one edge or both than is given.", "The remaining notes are on the crystal's structure and ground state.", "With spin–orbit coupling a gap in r²SCAN is usually too narrow, so it needn't be nearer the real one than the gap without."], "structure": {"cell": {"a": 10.465, "b": 6.041, "c": 6.094, "beta": 125.32}, "sites": [["Ba", "4i", 0.2489, 0, 0.7459], ["Bi", "2a", 0, 0, 0], ["Sb", "2d", 0, 0.5, 0.5], ["O", "4i", 0.2692, 0, 0.2141], ["O", "8j", 0.0294, 0.2666, 0.2999]], "relaxed_in": "r²SCAN", "starting_structure": "a measured one from the Crystallography Open Database"}, "values": {"host_band_gap_eV": 3.48, "stable_charges": [1, -1], "transition_levels": [{"charges": "+1/-1", "above_valence_band_eV": 2.51, "below_conduction_band_eV": 0.97}]}, "ground_state": {"method": "r²SCAN", "program": "our DFT code", "energy_above_hull_meV_per_atom": 0, "magnetic_order": "none"}, "notes_on_the_results": {"notes": ["VASP then ran DD-RSH-CAM on three of the defect's structures and on the perfect cell, with the atoms held. Those are the states that were stable in r²SCAN or might become so, and the hybrid hasn't tested any other charge. The valence-band top is the perfect cell's highest level, moved by r²SCAN's step from its k-point to the true top, and the gap of 3.5 eV is DD-RSH-CAM's by our DFT code. These values leave out spin–orbit coupling, which narrows the ground state's gap by 0.26 eV. DD-RSH-CAM's share of exact exchange falls from 100% at short range to 20% at long range, which is the inverse of the crystal's electronic permittivity, and is half way between at 0.4 Å. Our DFT code then ran each of VASP's DD-RSH-CAM supercells again, with its own PAW files, starting from VASP's spins, and sought no other spin. The hybrid's energies and forces, the potentials for its size corrections and the perfect cell's levels are all our DFT code's. VASP's runs give only the shapes and heights of the defect's orbitals, which decide whether a state counts, and the atoms' shares of the spin.", "As the Fermi level rises through the gap, the defect's charge goes from +1 to −1. (+1/−1) lies 2.51 eV above the valence-band top and 0.97 eV below the conduction-band bottom. It takes more than one electron at once (negative U), and there the charge 0 lies 0.44 eV higher.", "Counting from the valence-band top, the study from r²SCAN's energies, in HSE06's gap of 2.8 eV, has (+1/−1) at 2.21 eV. That puts (+1/−1) 0.60 eV below HSE06's conduction-band bottom. That study's figures are by VASP.", "At a charge of −1, it has 6 O at 2.34 Å, where Bi had 6 O at 2.32 Å. At a charge of +1, it has 6 O at 2.13 Å, where Bi had 6 O at 2.32 Å.", "The remaining notes are on the crystal's structure and ground state.", "Without spin–orbit coupling, a wide gap in r²SCAN of an oxide of Bi is typically within about 10% of the measured edge of absorption."]}, "run_times": {"this_property": ["Our DFT code, r²SCAN DFPT permittivity and Born charges with their ground state (10 atoms, 4×4×4 k-mesh, further k-points of its own for the field's response): 17 s on 16 vCPUs (AMD EPYC).", "Our DFT code, RPA@r²SCAN dielectric matrix at one q-point with its ground state (10 atoms, 4 k-points, 656 empty bands, 150 eV screening cutoff): 11 s on 16 vCPUs (AMD EPYC).", "Our DFT code, DD-RSH-CAM single point (10 atoms, 4×4×4 k-mesh): 43 s on 16 vCPUs (AMD EPYC).", "Our DFT code, DD-RSH-CAM's screened stand-in single point with band energies (10 atoms, 4×4×4 k-mesh, bands at 3 k-points): 59 s on 16 vCPUs (AMD EPYC).", "Our DFT code, r²SCAN single point (10 atoms, 4×4×4 k-mesh): 8 s on 4 vCPUs (AMD EPYC).", "Our DFT code, HSE06 single point with band energies (10 atoms, 4×4×4 k-mesh, bands at 3 k-points): 40 s on 16 vCPUs (AMD EPYC).", "Our DFT code, r²SCAN single point with band energies (10 atoms, 5×5×5 k-mesh, bands at 4 k-points): 10 s on 4 vCPUs (AMD EPYC).", "Our DFT code, r²SCAN DFPT Γ-point phonons, permittivity and Born charges with their ground state (10 atoms, 4×4×4 k-mesh, further k-points of its own for the field's response): 22 s on 16 vCPUs (AMD EPYC).", "pydefect, finite-size charge corrections, 12 runs: 2 to 3 s each on 4 vCPUs, summing to 27 s.", "Our DFT code, DD-RSH-CAM single point of a supercell, 4 runs (60 atoms, 1 k-point): from 1.9 min to 7.2 min (spin-polarised) on 4 vCPUs (Intel Xeon), summing to 19 min.", "Its runs, timed or not, include those on the perfect crystal, and the semilocal search for the defect's structures."]}}